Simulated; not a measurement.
{"title": "HCl breaking the Si–Si chain bond of (*Si)(*SiH)₂SiH, on Si(110), with one H on each top Si atom", "sort": "cleavage of a chain bond", "process": "chemical etching, by neutral molecules or atoms in a vacuum, with no ions, light or solvent", "equation": "(*Si)(*SiH)₂SiH + HCl(g) → (*Si)(*SiH)SiHCl + *SiH₂", "notation": "A star marks an atom that is bound to the rest of the solid, a dot a dangling bond, and (g) one molecule or atom in the gas.", "surface": "Si(110), with one H on each top Si atom.", "molecules": ["HCl, hydrogen chloride"], "series": [{"series": "A molecule breaks one of a surface atom's bonds (the proton's relay: none; the surface: Si(110), with one H on each top Si atom; the site: 1; the bond: to *SiH (a chain bond); the atom's end groups: H; the atom's bonds to the solid: 3)", "what_changes": "the etchant", "here": "HCl"}, {"series": "A molecule breaks one of a surface atom's bonds (the etchant: HCl; the proton's relay: none; the surface: Si(110), with one H on each top Si atom; the site: 1; the atom's end groups: H; the atom's bonds to the solid: 3; the kind of bond: one to the solid)", "what_changes": "the bond", "here": "to *SiH (a chain bond)"}, {"series": "A molecule breaks one of a surface atom's bonds (the etchant: HCl; the proton's relay: none; the surface: Si(110), with one H on each top Si atom; the site: 1; the bond: to *SiH (a chain bond); the atom's bonds to the solid: 3)", "what_changes": "the atom's end groups", "here": "H"}, {"series": "A molecule breaks one of a surface atom's bonds (the etchant: HCl; the proton's relay: none; the atom's end groups: H; the atom's bonds to the solid: 3; the kind of bond: one to the solid)", "what_changes": "the surface and its site, and where an atom has unlike bonds the one that breaks", "here": "Si(110), with one H on each top Si atom; site 1; (*Si)(*SiH)₂SiH; bond to *SiH (a chain bond)"}], "method": {"slab": "The slab was cut from the bulk crystal, with 5 atomic layers and an H-capped back. The lowest layer and its H are held. For this record DFT relaxed all but the 24 held atoms of the slab's 84 (Si₆₀H₂₄), in a periodic cell of 11.53 by 10.87 Å at 90° (1.25 nm²) that is 25 Å high. The cell's sides and the held atoms' places were set beforehand, with our DFT code, another plane-wave PAW code.", "dft": "Plane-wave PAW DFT in VASP 6.6.1, with a cutoff of 500 eV, a 2×2 mesh of k-points shifted from Γ by 0.5 and 0.5 of a step, Gaussian smearing of 0.01 eV and a dipole correction. Each gas is one molecule in a box, at the same cutoff. The PAW datasets are VASP's Cl_h, H_GW and Si, whose projectors are applied in real space on slabs. Structures were converged on r²SCAN+rVV10's own forces, to 0.03 eV/Å unless a doubt says otherwise, by our optimiser, in which a learned potential only chooses the next point. Each energy is then a single point from a fresh start, with its total moment held at a whole number. Where a closed shell on a slab had orbitals that polarise easily, or a narrow gap, a start with opposed moments was tried too, and a triplet if that won, if the gap was narrow or, in r²SCAN+rVV10, if one atom had filled and empty levels close together. A molecule with a small gap was tried at other total moments. Other methods began from r²SCAN+rVV10's moments, and on a slab kept an open shell's total. The lowest state is given, and that search can miss a lower one. The values in HSE06-D3(BJ), rev-vdW-DF2 and RPBE are such single points on r²SCAN+rVV10's structures, and not those methods' own minima or saddles. RPBE has no dispersion term, so can put a state that dispersion binds, as it does a large adsorbed molecule, far too high. Short launches in RPBE start each run, seed its spins, and print the charges of r²SCAN+rVV10's orbitals, which they then hold still. Their energies and forces, of which VASP can warn, aren't used. HSE06's exact exchange is on VASP's coarser grid (PRECFOCK = Fast), which by an estimate puts about 1% of such cases off by 0.02 to 0.05 eV, or over 10% of a small value.", "search": "Paths were searched with the potential PET-MAD (PET-MAD-S 1.6, learned from r²SCAN without spin), with D3(BJ) added. From 2 choices of reacting atoms it relaxed 97 poses with the bonds half made, tried to climb from 3 of them to saddles, and drove the bonds from 10 other starts, and found 3 paths, repeats included. 2 of the lowest paths were then tried in DFT. The record gives one that runs downhill from the gas if there is one, and otherwise the lowest, preferring those without side reactions. Each saddle has a negative curvature in DFT, and was followed down on both sides. A lower path, or another reaction altogether, may exist. Any barrier between the gas and the path's start wasn't searched for in DFT. Beside those counts, a second search from 23 new starts, with another learned potential, offered DFT one further path. The lowest product was also sought by a second search, from new starts.", "clusters": "A value “on a cluster” is the slab's in HSE06-D3(BJ), plus the named method's less HSE06-D3(BJ)'s on H15ClSi6, which is cut from each structure around the reacting atoms, with H on its 10 cut bonds. A gas is its own cluster. Those runs are PySCF's, all-electron and scalar-relativistic (X2C), with density fitting and no counterpoise correction. The functionals are in x2c-TZVPPall with added diffuse functions, and the VV10 and rVV10 terms are evaluated on densities that were converged without them. CCSD(T) is on restricted Hartree–Fock orbitals in x2c-TZVPPall, with a frozen core, and without the empty natural orbitals that MP2 and HSE06 hardly fill. MP2 adds those orbitals and the step to x2c-QZVPPall with diffuse functions, without extrapolating. Whatever the cluster leaves out, such as most of a molecule's binding by dispersion, stays the hybrid's. As a test of the cut, the change from r²SCAN+rVV10 to HSE06-D3(BJ) in the barrier differs by 0.01 eV between cluster and slab, or 1% of that value. In six steps of deposition, ωB97M-V's values on a cluster lay a mean 0.07 eV (6%) from its values on the whole slab in our DFT code, mostly binding more, and 0.19 eV (25%) for one adsorption.", "zero_point_terms": "They are harmonic, from the vibrations of 12 atoms at and around the reacting bonds, with all the others held. DFT's are from central differences of 0.03 Å, which soften the turning of an X–H, so that a free H₂'s or HF's reads up to about 200i cm⁻¹. "}, "known_errors": ["Where 17 saddles from the same search were set against experiments, mostly for small molecules on silicon and metals, r²SCAN+rVV10's energy from the gas was off by 0.38 eV on average (70% of their mean size), and too low in 16. Against seven measured activation energies of eliminations from silanes, halodisilanes and germanes in the gas, r²SCAN+rVV10 with zero-point terms was off by 0.18 eV on average (8%), and missed our mark on the changes between like reactions (0.28 eV off, or about 100% of their mean size). On those molecules ωB97M-V (7%) and CCSD(T) (5%) met our marks. The highest step of one atom's removal didn't predict the measured activation energies of eight whole etches of Si and SiO₂, and missed our mark. Three of those, all by halogens or their atoms, had a stage for which no path to a stable product was found, and the other five were off by 0.8 eV on average (about 80%). These checks, and any counts of repeated searches, are from calculations in our DFT code, another code. The quickest 26 of 28 steps that were searched afresh in both codes had the same sort of outcome, though in one a search found only a part of the path. Their r²SCAN+rVV10 barriers and other energies differed by a mean 0.018 eV (under 2%), and by at most 0.05 eV but for two reaction energies (0.13 and 0.28 eV), whose searches probably found different products. The other 2 weren't compared.", "In a random 44 steps with a whole barrier, a harder search from another seed moved that by a mean 0.04 eV (3%), and lowered no highest saddle by over 0.05 eV, but in two it found only a barrier 0.3 or 0.5 eV (5 or 48%) higher. Of eight with a partial or stray path, it lowered one by 1.05 eV (75% of those barriers' mean). Of 11 with no barrier, it gave a saddle in one. ", "Energies are electronic ones, extrapolated to no smearing, with no zero-point, thermal or entropy terms and no spin–orbit coupling. They hold for this slab and coverage, and the slab's size wasn't varied for this case."], "reacting_bonds": {"mechanism_searched": "The reacting Si atom gains Cl, and the Si atom from which it parts gains H.", "site_and_mechanism": "directly", "bonds_to_form": ["Si49–Cl85", "Si58–H86"], "bonds_to_break": ["Cl85–H86", "Si49–Si58"]}, "outcome": "One saddle was found on the path.", "values": [{"quantity": "barrier", "definition": "The energy of the saddle less that of the path's start.", "eV": {"r²SCAN+rVV10": 1.79, "CCSD(T) on a cluster": 2.09, "HSE06-D3(BJ)": 1.91, "rev-vdW-DF2": 1.67, "RPBE": 1.89, "ωB97M-V on a cluster": 1.99}, "agreement": "The slab's 3 methods with dispersion span 0.24 eV, or 13% of r²SCAN+rVV10's value.", "zero_point_term_to_add_eV": {"r²SCAN+rVV10": -0.03}}, {"quantity": "saddle's energy from the gas", "definition": "The energy of the saddle less that of the reactants apart. It's negative where the saddle lies below the gas's level.", "eV": {"r²SCAN+rVV10": 1.65, "CCSD(T) on a cluster": 1.96, "HSE06-D3(BJ)": 1.74, "rev-vdW-DF2": 1.52, "RPBE": 1.93, "ωB97M-V on a cluster": 1.85}, "agreement": "The slab's 3 methods with dispersion agree on the sign, and span 0.22 eV, or 13% of r²SCAN+rVV10's value. RPBE, without dispersion, has the same sign as r²SCAN+rVV10.", "zero_point_term_to_add_eV": {"r²SCAN+rVV10": -0.01}}, {"quantity": "reverse barrier", "definition": "The energy of the saddle less that of the path's end.", "eV": {"r²SCAN+rVV10": 1.52, "CCSD(T) on a cluster": 1.83, "HSE06-D3(BJ)": 1.63, "rev-vdW-DF2": 1.39, "RPBE": 1.22, "ωB97M-V on a cluster": 1.85}, "agreement": "The slab's 3 methods with dispersion span 0.24 eV, or 16% of r²SCAN+rVV10's value.", "zero_point_term_to_add_eV": {"r²SCAN+rVV10": -0.08}}, {"quantity": "largest rise", "definition": "Each method's own largest rise from one state to a later one, between the reactants and the products, among the states that it calculated. In r²SCAN+rVV10 it's from the path's start to the saddle.", "eV": {"r²SCAN+rVV10": 1.79, "CCSD(T) on a cluster": 2.09, "HSE06-D3(BJ)": 1.91, "rev-vdW-DF2": 1.67, "RPBE": 1.93, "ωB97M-V on a cluster": 1.99}, "agreement": "The slab's 3 methods with dispersion span 0.24 eV, or 13% of r²SCAN+rVV10's value.", "zero_point_term_to_add_eV": {"r²SCAN+rVV10": -0.03}}, {"quantity": "adsorption energy", "definition": "The energy of the path's start less that of the reactants apart. It's negative where the gas binds, before it reacts. Only places near the reacting sites were searched.", "eV": {"r²SCAN+rVV10": -0.14, "CCSD(T) on a cluster": -0.13, "HSE06-D3(BJ)": -0.17, "rev-vdW-DF2": -0.15, "RPBE": 0.04, "ωB97M-V on a cluster": -0.14}, "agreement": "The slab's 3 methods with dispersion agree on the sign, and span 0.03 eV, or 21% of r²SCAN+rVV10's value. RPBE, without dispersion, has the opposite sign to r²SCAN+rVV10.", "zero_point_term_to_add_eV": {"r²SCAN+rVV10": 0.02}}, {"quantity": "reaction energy", "definition": "The energy of the path's end less that of the reactants apart. It's negative where the step releases energy. The product is the minimum in which this path ends, and may not be the lowest.", "eV": {"r²SCAN+rVV10": 0.13, "CCSD(T) on a cluster": 0.13, "HSE06-D3(BJ)": 0.11, "rev-vdW-DF2": 0.13, "RPBE": 0.71, "ωB97M-V on a cluster": 0.0}, "agreement": "The slab's 3 methods with dispersion agree on the sign, and span 0.02 eV, or 15% of r²SCAN+rVV10's value. RPBE, without dispersion, has the same sign as r²SCAN+rVV10.", "zero_point_term_to_add_eV": {"r²SCAN+rVV10": 0.07}}], "rate_constants": {"about": "log₁₀ of rates in s⁻¹ over one saddle at one site, by harmonic transition-state theory. Each takes its method's energies, and r²SCAN+rVV10's quantum vibrations of the atoms that the zero-point terms cover, with those under 50 cm⁻¹ raised to that. The spread is that of the methods with dispersion. It isn't the whole error, since tunnelling, other paths, anharmonic motion and the other atoms' entropy are left out. None is given where a barrier is too low for the theory, or from a molecule that the method binds by under 3kT. They haven't been checked against measurements, and aren't rates of growth or etching.", "tables": [{"of": "From the gas over the saddle. It's for a free site and an ideal gas at 1 Torr, and holds while adsorbed molecules mostly desorb again. None is given where they would mostly fill the site.", "rates": [{"celsius": 25, "log10_per_second": {"r²SCAN+rVV10": -24.6, "CCSD(T) on a cluster": -29.9, "HSE06-D3(BJ)": -26.1, "rev-vdW-DF2": -22.4, "RPBE": -29.4, "ωB97M-V on a cluster": -28.0}, "spread_in_decades": 7.5}, {"celsius": 250, "log10_per_second": {"r²SCAN+rVV10": -12.6, "CCSD(T) on a cluster": -15.6, "HSE06-D3(BJ)": -13.5, "rev-vdW-DF2": -11.4, "RPBE": -15.3, "ωB97M-V on a cluster": -14.5}, "spread_in_decades": 4.2}, {"celsius": 600, "log10_per_second": {"r²SCAN+rVV10": -6.1, "CCSD(T) on a cluster": -7.9, "HSE06-D3(BJ)": -6.6, "rev-vdW-DF2": -5.3, "RPBE": -7.7, "ωB97M-V on a cluster": -7.2}, "spread_in_decades": 2.6}]}, {"of": "From the path's start over the saddle. The molecule can desorb instead, so this doesn't rank gases by how readily they react.", "rates": [{"celsius": 25, "log10_per_second": {"r²SCAN+rVV10": -17.9, "CCSD(T) on a cluster": -22.9, "HSE06-D3(BJ)": -19.9, "rev-vdW-DF2": -15.8, "RPBE": null, "ωB97M-V on a cluster": -21.1}, "spread_in_decades": 7.1}, {"celsius": 250, "log10_per_second": {"r²SCAN+rVV10": null, "CCSD(T) on a cluster": null, "HSE06-D3(BJ)": -6.3, "rev-vdW-DF2": null, "RPBE": null, "ωB97M-V on a cluster": null}}]}, {"of": "Backwards from the path's end over the saddle.", "rates": [{"celsius": 25, "log10_per_second": {"r²SCAN+rVV10": -11.6, "CCSD(T) on a cluster": -16.9, "HSE06-D3(BJ)": -13.5, "rev-vdW-DF2": -9.4, "RPBE": -6.5, "ωB97M-V on a cluster": -17.1}, "spread_in_decades": 7.7}, {"celsius": 250, "log10_per_second": {"r²SCAN+rVV10": -0.9, "CCSD(T) on a cluster": -4.0, "HSE06-D3(BJ)": -2.1, "rev-vdW-DF2": 0.3, "RPBE": 1.9, "ωB97M-V on a cluster": -4.1}, "spread_in_decades": 4.4}, {"celsius": 600, "log10_per_second": {"r²SCAN+rVV10": 4.8, "CCSD(T) on a cluster": 3.0, "HSE06-D3(BJ)": 4.1, "rev-vdW-DF2": 5.5, "RPBE": 6.5, "ωB97M-V on a cluster": 2.9}, "spread_in_decades": 2.6}]}]}, "notes": ["A separate search over sites and conformers found no product of this equation alone that lies more than 0.05 eV below this path's."], "states": {"about": "All of these are r²SCAN+rVV10's, unless a key names another method. An atom's number is its place in the cell, and a bonded neighbour is any atom within about 1.3 times the sum of the covalent radii, which at a saddle can be a mere contact. Energies count from the surface before the step, with any arriving gas far away. An imaginary wavenumber is from DFT's curvature along a direction that the optimiser's model gave, so its size is roughly a lower limit. Stiff vibrations are the harmonic ones above 1300 cm⁻¹, of the atoms around the reacting bonds alone. A slab's gap and edges are those of the whole thin slab at its k-points, surface states and underside included, so they aren't the material's own. Those points omit Γ, so they can overstate even the slab's gap, and serve only to compare states. Where a molecule has no bound empty level, its LUMO is a state of its box. The dipole is the whole cell's, and is positive where its positive end is on top. Bader's charges are left out where their basins were doubtful, and on a slab with covalent bonds between like atoms, where their signs can mislead. Hirshfeld's are on another scale, and are usually several times smaller. ", "in_order": [{"state": "the surface before the step", "is": "a minimum", "lengths_Å": {"Si49–Si58": 2.34}, "stiff_vibrations_per_cm": [2144, 2145, 2147, 2151], "bonded_neighbours_Å": {"Si49": "H73 1.49, Si56 2.34, Si58 2.34, Si46 2.35", "Si58": "H82 1.49, Si51 2.34, Si49 2.34, Si40 2.35"}, "hirshfeld_charges_e": {"Si49": 0.07, "Si58": 0.07}, "gap_eV": {"r²SCAN+rVV10": 2.07, "HSE06-D3(BJ)": 2.51}, "band_edges_from_the_vacuum_eV": {"r²SCAN+rVV10": {"highest_filled": -5.31, "lowest_empty": -3.23}, "HSE06-D3(BJ)": {"highest_filled": -5.54, "lowest_empty": -3.03}}, "dipole_e_Å": 0.0}, {"state": "the arriving gas", "is": "a molecule of HCl", "lengths_Å": {"Cl85–H86": 1.28}, "stiff_vibrations_per_cm": [2979], "bonded_neighbours_Å": {"Cl85": "H86 1.28", "H86": "Cl85 1.28"}, "hirshfeld_charges_e": {"Cl85": -0.11, "H86": 0.11}, "homo_lumo_gap_eV": {"r²SCAN+rVV10": 7.79, "HSE06-D3(BJ)": 8.3}}, {"state": "the path's start", "is": "a minimum", "energy_eV": -0.14, "lengths_Å": {"Si49–Cl85": 4.04, "Si58–H86": 2.96, "Cl85–H86": 1.29, "Si49–Si58": 2.35}, "stiff_vibrations_per_cm": [2091, 2151, 2157, 2161, 2834], "bonded_neighbours_Å": {"Si49": "H73 1.49, Si56 2.34, Si58 2.35, Si46 2.35", "Si58": "H82 1.50, Si51 2.34, Si49 2.35, Si40 2.35", "Cl85": "H86 1.29", "H86": "Cl85 1.29"}, "hirshfeld_charges_e": {"Si49": 0.06, "Si58": 0.07, "Cl85": -0.1, "H86": 0.08}, "gap_eV": {"r²SCAN+rVV10": 2.07, "HSE06-D3(BJ)": 2.51}, "dipole_e_Å": -0.2}, {"state": "the saddle", "is": "a saddle", "energy_eV": 1.65, "lengths_Å": {"Si49–Cl85": 2.62, "Si58–H86": 1.67, "Cl85–H86": 1.94, "Si49–Si58": 2.78}, "angles_deg": {"H86–Cl85–Si49": 39, "Si58–Si49–Cl85": 80, "Cl85–H86–Si58": 151, "Si49–Si58–H86": 33}, "imaginary_wavenumber_per_cm": 482, "stiff_vibrations_per_cm": [1682, 2167, 2170, 2197, 2205], "bonded_neighbours_Å": {"Si49": "H73 1.48, H86 1.65, Si56 2.33, Si46 2.43, Si58 2.78, Cl85 2.62", "Si58": "H82 1.49, H86 1.67, Si51 2.32, Si40 2.35, Si49 2.78", "Cl85": "Si49 2.62", "H86": "Si49 1.65, Si58 1.67"}, "hirshfeld_charges_e": {"Si49": 0.16, "Si58": 0.14, "Cl85": -0.27, "H86": -0.03}, "gap_eV": {"r²SCAN+rVV10": 1.97, "HSE06-D3(BJ)": 2.41}, "dipole_e_Å": -0.58}, {"state": "the path's end", "is": "a minimum", "energy_eV": 0.13, "lengths_Å": {"Si49–Cl85": 2.09, "Si58–H86": 1.49, "Cl85–H86": 2.66, "Si49–Si58": 3.49}, "stiff_vibrations_per_cm": [2140, 2162, 2168, 2185, 2204], "bonded_neighbours_Å": {"Si49": "H73 1.48, Cl85 2.09, Si56 2.34, Si46 2.37", "Si58": "H86 1.49, H82 1.49, Si40 2.31, Si51 2.33", "Cl85": "Si49 2.09", "H86": "Si58 1.49"}, "hirshfeld_charges_e": {"Si49": 0.15, "Si58": 0.12, "Cl85": -0.08, "H86": -0.09}, "gap_eV": {"r²SCAN+rVV10": 2.06, "HSE06-D3(BJ)": 2.49}, "dipole_e_Å": -0.13}]}, "structures": {"about": "Positions in Å of the reacting groups and the atoms that hold them, with the vacuum along +z. The minima and saddles are r²SCAN+rVV10's. The slab is periodic in its plane, so two bonded atoms may be printed a cell apart.", "the path's start": "Si40 7.69 6.80 12.95; Si46 5.76 2.72 12.96; Si49 5.76 4.09 14.88; Si51 9.62 4.08 14.87; Si56 3.84 5.43 14.87; Si58 7.69 5.42 14.84; H73 5.77 3.21 16.09; H82 7.72 6.32 16.05; Cl85 5.87 5.78 18.55; H86 6.59 6.07 17.52", "the saddle": "Si40 7.64 6.78 12.92; Si46 5.81 2.83 13.01; Si49 5.55 4.00 15.12; Si51 9.65 4.02 14.85; Si56 3.76 5.48 14.90; Si58 7.88 5.51 14.87; H73 5.49 2.75 15.92; H82 8.06 6.47 16.00; Cl85 5.74 4.90 17.57; H86 6.70 4.89 15.89", "the path's end": "Si40 7.76 6.89 12.86; Si46 5.75 2.68 13.03; Si49 5.12 3.56 15.14; Si51 9.52 4.10 14.85; Si56 3.74 5.44 14.92; Si58 7.85 5.72 14.86; H73 4.10 2.56 15.53; H82 8.09 6.64 16.00; Cl85 6.34 3.38 16.82; H86 6.43 5.29 14.98"}, "run_times": ["search for the step's paths with the learned potential PET-MAD and D3(BJ) (86 atoms): 2,263 s on 16 vCPUs (AMD EPYC).", "starts for a second search with the learned potential PET-MAD and D3(BJ) (86 atoms): 118 s on 8 vCPUs (Intel Xeon).", "searches for saddles and their ends with a learned potential, and not DFT (86 atoms): 31 s on one shared H100.", "single points on a second search's paths with the learned potential PET-MAD and D3(BJ) (86 atoms): 31 s on 4 vCPUs (AMD EPYC).", "search for the lowest product with the learned potential PET-MAD and D3(BJ) (86 atoms): 169 s on 16 vCPUs (AMD EPYC).", "first guesses at the step's saddles with the learned potential PET-MAD and D3(BJ) (86 atoms): 181 s on 16 vCPUs (AMD EPYC).", "relaxations with a learned potential, and not DFT (86 atoms): 48 s on one shared H100.", "checks of the proposed structures with the learned potential PET-MAD and D3(BJ) (86 atoms): 19 s on 8 vCPUs (AMD EPYC).", "single points of a molecule or a capped cluster in HSE06-D3(BJ), ωB97M-V, r²SCAN+rVV10, in a triple-zeta basis, in PySCF, 5 runs (2 to 22 atoms): 6 to 232 s each on 8 vCPUs (AMD EPYC, Intel Xeon).", "CCSD(T) of a molecule or a capped cluster in a triple-zeta basis, with MP2 in a quadruple-zeta one, in PySCF, 2 runs (2 to 20 atoms): 8 to 311 s each on 8 vCPUs (AMD EPYC).", "CCSD(T) of a molecule or a capped cluster in a triple-zeta basis, with MP2 in a quadruple-zeta one, in PySCF, 3 runs (22 atoms): 471 to 501 s each on 16 vCPUs (AMD EPYC)."]}